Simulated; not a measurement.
{"material": "amorphous In₈₂Zn₁₂W₆ oxide", "nominal_atomic_percent": {"In": 32.41, "O": 60.47, "W": 2.37, "Zn": 4.74}, "how_its_cells_were_made": "The learned potential PET-MAD-S 1.6 cooled 6 melts of about 99 atoms (starting temperature 2900 to 3300 K) at 64 to 210 K/ps, with its pressure corrected to DFT's, to 45% of their starting temperature, and then to 300 K in a few ps. VASP, in r²SCAN+rVV10 without spin, then relaxed each glass's atoms and volume at 0 K. Springs kept the hot anions from pairing. So fast a quench leaves more disorder than a real glass has, and the composition may really crystallise or unmix.", "cell": "Number 6 of 6. One cell's values scatter about the glass's.", "atoms_in_the_cell": {"In": 32, "O": 59, "W": 2, "Zn": 5}, "structure": {"method": "A learned potential's quench, last relaxed in r²SCAN+rVV10 by our DFT code.", "cubic_cell_side_angstrom": 10.824, "positions_angstrom": {"In": [[3.75, 3.4, 6.58], [2.13, 4.84, 3.35], [8.09, 9.51, 4.15], [10.06, 6.37, 6.17], [5.3, 3.8, 3.75], [8.64, 8.79, 8.45], [5.58, 0.55, 5.34], [1.45, 8.45, 9.1], [6.59, 0.73, 10.05], [1.48, 4.46, 8.72], [8.06, 3.43, 5.19], [0.07, 7.37, 3.23], [8.57, 0.62, 6.62], [7.09, 6.52, 10.19], [3.37, 1.03, 8.39], [9.85, 1.38, 3.13], [0.32, 9.66, 5.69], [9.28, 3.78, 8.74], [7.9, 5.86, 2.98], [1.81, 0.22, 0.89], [5.47, 8.94, 7.37], [2.54, 1.22, 4.11], [5.25, 0.5, 2.18], [7.49, 3.37, 0.95], [2.29, 6.94, 5.91], [0.08, 0.87, 8.9], [4.18, 6.09, 8.87], [0.54, 2.77, 6.09], [2.64, 8.62, 2.42], [3.73, 3.17, 0.51], [6.96, 5.82, 6.72], [4.6, 8.98, 10.31]], "O": [[9.94, 10.11, 7.49], [7.11, 9.88, 6.4], [4.04, 4.46, 2.19], [7.04, 1.83, 6.07], [6.81, 5.37, 1.13], [2.97, 1.45, 10.55], [2.93, 5.39, 7.28], [1.63, 8.62, 4.29], [8.78, 10.49, 2.07], [9.44, 0.1, 4.75], [4.61, 2.77, 8.49], [8.29, 8.14, 0.63], [6.09, 5.38, 8.65], [6.61, 0.06, 3.64], [3.85, 1.15, 6.24], [1.98, 2.66, 7.67], [1.62, 4.0, 1.47], [10.25, 8.42, 9.86], [0.04, 8.9, 1.65], [2.59, 9.08, 0.24], [5.67, 2.19, 0.84], [9.73, 6.15, 2.02], [7.0, 7.85, 3.78], [7.57, 2.58, 9.71], [10.75, 0.13, 0.02], [10.75, 4.64, 7.25], [4.54, 1.85, 3.68], [1.04, 6.35, 9.78], [1.76, 10.51, 8.59], [0.18, 3.03, 9.78], [8.59, 6.97, 7.48], [3.65, 8.11, 8.44], [7.32, 3.58, 3.19], [9.84, 2.0, 7.53], [8.43, 10.45, 9.95], [1.13, 0.74, 5.52], [1.01, 1.36, 2.5], [3.23, 10.65, 2.53], [5.51, 4.15, 5.79], [9.26, 2.5, 1.48], [4.7, 9.19, 5.06], [8.83, 5.3, 10.11], [4.63, 8.03, 2.54], [5.82, 10.19, 0.6], [0.86, 7.92, 7.02], [2.35, 3.35, 4.83], [7.89, 4.02, 7.24], [3.63, 6.47, 4.45], [5.54, 7.17, 6.2], [1.91, 6.67, 2.18], [6.65, 8.28, 9.03], [9.72, 8.19, 4.8], [5.85, 5.85, 3.62], [9.96, 2.91, 4.58], [8.39, 5.54, 5.03], [0.8, 5.91, 4.72], [5.1, 10.58, 8.76], [3.15, 4.73, 10.1], [4.92, 6.95, 10.74]], "W": [[5.18, 7.57, 4.27], [9.42, 9.57, 0.64]], "Zn": [[4.98, 6.09, 1.64], [6.36, 3.33, 8.24], [0.12, 3.07, 0.9], [10.09, 6.57, 0.02], [1.96, 5.74, 0.53]]}}, "density": {"method": "The volume that VASP's r²SCAN+rVV10 gave after the learned potential's quench.", "known_error": "It was 4% from the measured density (root mean square) in 45 oxide glasses and dense films.", "g_per_cm3": 6.96}, "thermal_conductivity": {"method": "Calculated by the harmonic theory of Allen and Feldman, in r²SCAN+rVV10 without spin, by our plane-wave PAW DFT code. That relaxed the cell's atoms again at its volume, to 0.003 eV/Å, and found its force constants by perturbation theory, at 500 eV and Γ. They were interpolated to 4×4×4 wavevectors, with the long-ranged forces of the Born charges. A mode's diffusivity sums its couplings to the others by the heat flux, and we gave that sum's delta function a Gaussian's standard deviation of 1 meV, which is four spacings of the lower half of the modes. The modes have Bose–Einstein statistics, and the structure is frozen at every temperature. Anharmonicity, the long free paths of sound waves, any electrons' heat and a film's interfaces are left out.", "known_error": "It usually reads low, and it failed its check on films. For about 55 bulk oxide glasses at room temperature, it gave a median 0.8 of the measured value, and 0.65 to 1.1 for eight in ten. About a quarter of those were measured as diffusivities, which we multiplied by our own heat capacities. For 19 oxide and nitride films the median was 0.8 too, but that range was 0.5 to 1.6, and it predicted the changes between one laboratory's films no better than assuming none. In–Zn and In–Ga–Zn oxides read 0.45 to 0.75, and no oxide of Hf or Zr could be checked. Other temperatures are nearly unchecked, and the cold values can be much lower still, as Si₃N₄'s was at 100 K.", "cautions": ["Some of these results are doubtful; see the notes after them."], "at_300_k_w_per_m_k": 0.776, "along_x_y_and_z_at_300_k_w_per_m_k": [0.793, 0.76, 0.776], "by_temperature_w_per_m_k": {"100 K": 0.439, "150 K": 0.576, "200 K": 0.669, "250 K": 0.733, "300 K": 0.776, "400 K": 0.829, "500 K": 0.857, "600 K": 0.873}, "notes_on_the_results": {"cautions": ["In this cell, the Bragg reflections are near or over our limit for a glass, so there may be some crystalline order."]}}, "dielectric_response": {"method": "Perturbation theory in r²SCAN+rVV10 by our DFT code, on a shifted 2×2×2 mesh, with the ions' part from the harmonic modes at Γ. One soft mode can dominate that part in a cell.", "known_error": "These weren't themselves checked against measurements. In 356 oxide cells both constants were a median 2% above those of a method in VASP, whose static constant erred by about 25% against measured oxides. That one was 1.6 to 1.8 times too high for five of nine films with much La or Zr, and only 0.4 to 0.6 of the four highest measured constants, those of Nb₂O₅, SrTa₂O₆, LaLuO₃ and a bismuth borate.", "electronic_dielectric_constant": 4.61, "static_dielectric_constant": 19.2, "mean_born_charges_e": {"In": 3.32, "O": -2.21, "W": 6.72, "Zn": 2.14}}, "notes_on_the_results": {"remarks": ["1 of the 6 melts showed Bragg peaks at first, and ended amorphous only when cooled again, faster."]}, "run_times": ["r²SCAN+rVV10 relaxation, perturbation theory with a field and Allen–Feldman sums in our DFT code (98 atoms): 623 s on 16 vCPUs (AMD EPYC)."]}